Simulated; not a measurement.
{"formula": "Fe2VSn", "space_group": "Fm-3m", "property": "surface energy and work function", "of": {"face": "(1 1 1)", "terminations": ["Sn, with Fe at 0.87 Å beneath it as cut", "Fe, with V at 0.87 Å beneath it as cut"]}, "method": {"name": "r²SCAN on a slab", "program": "dft", "known_error": "In our r²SCAN tests on four faces of Fe and Ni, work functions were 0.25 to 1.0 eV too low, and Fe's mean surface energy matched measurement; other magnets' are untested."}, "notes": ["The slab was started in the crystal's magnetic order, and no other was tried at the face.", "The surface stress is rough: in our test on one face of a metal, it went from 0.8 to 1.9 N/m with the mesh and the thickness.", "The moments are sizes, for each element's outermost atoms, however deep those lie. Each is within a sphere whose radius is about 0.4 of its atom's shortest bond, so a change in that bond at the face changes the value by that alone.", "The slab's two sides differ, so its energy and stress are their means, and any pair of numbers is in the order of the terminations.", "The slab is bare and stoichiometric. A learned potential (PET-OMat) chose its cut and starting positions, from which r²SCAN relaxed it, with its middle held. A reconstruction may have been missed, and no other thickness was tried.", "The values leave out spin–orbit coupling.", "The remaining notes are on the crystal's structure and ground state.", "r²SCAN puts the magnetic metals Cr, Fe and Co too low in energy beside many of their compounds, so one that has been made can seem unstable, most of all where that element is among its competing phases. r²SCAN puts grey tin, the reference for Sn, about 0.1 eV per atom too far below white tin, the metal (against the real difference in Mehl et al., arXiv:2010.07168). So a metal's formation energy can be about 0.1 eV too high for each Sn atom, as our fit to measured intermetallics also finds, with a wide scatter. That changes its energy above the hull only where elemental Sn is a competing phase.", "r²SCAN can give a metal moments that are too large, or that the real one lacks, and can choose the wrong order."], "caution": "The crystal's structure or ground state is in some doubt; see the notes after the results.", "values": {"mean_surface_energy_J_per_m2": 1.93, "work_function_eV": [4.77, 3.8], "mean_tensile_surface_stress_averaged_over_directions_N_per_m": 1.8, "outer_atoms_move_out_from_slab_middle_A": [{"Sn": 0.05}, {"Fe": 0.03}], "moment_within_spheres_of_topmost_atoms_μB": [{"Fe": 2.65}, {"Fe": 3.02}], "their_moment_within_spheres_in_the_crystal_μB": [{"Fe": 2.21}, {"Fe": 2.21}]}, "structure": {"cell": {"a": 6.038}, "sites": [["Fe", "8c", 0.25, 0.25, 0.25], ["V", "4a", 0, 0, 0], ["Sn", "4b", 0.5, 0.5, 0.5]], "relaxed_in": "r²SCAN", "starting_structure": "a measured one from the Crystallography Open Database", "slab": {"atoms": 24, "thickness_A": 10.5, "surface_cell": {"a": 4.31, "b": 7.33, "gamma": 90.0}}}, "ground_state": {"method": "r²SCAN", "program": "dft", "energy_above_hull_meV_per_atom": 142, "magnetic_order": "antiferromagnetic"}, "notes_on_the_results": {"notes": ["The cut breaks 25.3 Fe–Sn (2.61 Å), 19.0 Fe–Fe (2.97 to 3.05 Å), 19.0 V–Sn (2.97 to 3.05 Å) and 12.7 Fe–V (2.61 Å) bonds per nm², for the two new faces together.", "Another cut of this face gives 1.85 J/m².", "The remaining notes are on the crystal's structure and ground state.", "In its magnetic order, a distortion strains the crystal by up to 1.8%, which is averaged out in the structure that is given."]}, "run_times": {"this_property": ["The learned potential PET-OMat, first guess at the structure, which DFT may not use (8 atoms): 6 s on 4 vCPUs (AMD EPYC).", "The learned potential PET-OMat, screening and relaxations of candidate slabs, 3 runs (at most 96 atoms): from 37 s (1 face) to 2.5 min (8 faces) on 16 vCPUs (Intel Xeon), summing to 4.0 min.", "r²SCAN relaxation in a fixed cell, 4 runs (spin-polarised, cell with vacuum): from 63 s (24 atoms, 63 k-points, 6 steps) to 7.3 min (48 atoms, 25 k-points, 7 steps) on 16 vCPUs (Intel Xeon), summing to 14 min.", "r²SCAN single point, 8 runs (spin-polarised): from 41 s (8 atoms, 2,080 k-points) to 4.4 min (48 atoms, 56 k-points, cell with vacuum) on 16 vCPUs (Intel Xeon), summing to 15 min.", "Together these used 8.8 vCPU-hours.", "These runs were for 4 cuts of its faces together."]}}